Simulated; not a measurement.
{"formula": "Al2Sn(BO3)2F2", "space_group": "I4_1/amd", "property": "point defect", "of": {"defect": "S on F's site"}, "method": {"name": "HSE06 supercell at one k-point, with the atoms held where r²SCAN left them after a search in PBEsol, and corrected for its size", "program": "VASP 6.6.1, with our DFT code for the band gap and the permittivities, and pydefect 0.10.1 for the correction"}, "notes": ["Charges from +3 to −1 were calculated, in a supercell of 52 atoms whose images lie 9.8 Å apart. There, at one mean-value k-point, away from Γ, VASP relaxed 16 defect structures with PBEsol, and then, with r²SCAN, the best at each charge that the defect held. A relaxation stops, often at its first step in the second functional, once it is predicted to gain under 4 meV more in the first or 8 meV in the second, and that gain is counted. One that runs out of steps may have up to 50 meV left. The size correction (after Kumagai and Oba) uses a static permittivity of 4.4 to 6.1 by axis.", "The remaining notes are on the crystal's structure and ground state.", "The gap in r²SCAN is typically 20 to 30% too narrow, by our tests."], "caution": "Some of these results are doubtful; see the notes after them.", "values": {"host_band_gap_eV": 5.33, "stable_charges": [2, 1, 0, -1], "transition_levels": [{"charges": "+2/+1", "above_valence_band_eV": 0.31, "below_conduction_band_eV": 5.02}, {"charges": "+1/0", "above_valence_band_eV": 1.3, "below_conduction_band_eV": 4.03}, {"charges": "0/-1", "above_valence_band_eV": 2.33, "below_conduction_band_eV": 3.0}]}, "structure": {"origin_choice": 2, "cell": {"a": 11.868, "c": 10.301}, "sites": [["Al", "16f", 0.1229, 0, 0], ["Sn", "8e", 0, 0.25, 0.1565], ["B", "16h", 0, 0.0851, 0.7761], ["O", "16h", 0, 0.0138, 0.8801], ["O", "32i", 0.0957, 0.1276, 0.72], ["F", "16g", 0.2294, 0.4794, 0.875]], "relaxed_in": "r²SCAN", "starting_structure": "a measured one from the Crystallography Open Database"}, "ground_state": {"method": "r²SCAN", "program": "our DFT code", "energy_above_hull_meV_per_atom": 0, "magnetic_order": "none"}, "notes_on_the_results": {"notes": ["VASP then ran HSE06 on five of the defect's structures and on the perfect cell, with the atoms held. Those are the states that were stable in r²SCAN or might become so, and the hybrid hasn't tested any other charge. The valence-band top is the perfect cell's highest level, moved by r²SCAN's step from its k-point to the true top, and the gap of 5.3 eV is HSE06's by our DFT code. These values leave out spin–orbit coupling, which narrows the ground state's gap by 0.02 eV.", "As the Fermi level rises through the gap, the defect's charge goes from +2 to +1, then 0, then −1. (+2/+1) lies 0.31 eV above the valence-band top and 5.02 eV below the conduction-band bottom. (+1/0) lies 1.30 eV above the valence-band top and 4.03 eV below the conduction-band bottom. (0/−1) lies 2.33 eV above the valence-band top and 3.00 eV below the conduction-band bottom.", "Counting from the valence-band top, the study from r²SCAN's energies, in the same gap, has (+2/+1) at 0.30 eV; (+1/0) at 1.11 eV; (0/−1) at 2.34 eV.", "At a charge of −1, it has 2 Al at 2.24 Å, where F had 2 Al at 1.82 Å, and lies 0.8 Å off the site. At a charge of 0, with one unpaired electron and 88% of the atoms' spin on one S, it has 2 Al at 2.35 Å, 2 O at 2.80 Å and 2 F at 2.83 Å, where F had 2 Al at 1.82 Å, 2 O at 2.62 Å and 2 F at 2.62 Å, and lies 0.8 Å off the site. At a charge of +1, it has 1 O at 1.83 Å, where F had 2 Al at 1.82 Å (of which 2 Al are now 2.41 to 2.73 Å away), and lies 1.1 Å off the site. At a charge of +2, with one unpaired electron and 74% of the atoms' spin on one S and one Sn, it has 1 O at 1.72 Å, where F had 2 Al at 1.82 Å (of which 2 Al are now 3.20 to 3.84 Å away), and lies 2.5 Å off the site.", "At a charge of +2 it has moved so far that it is really an interstitial beside a vacancy. Only the nearest neighbours are listed, so longer bonds may be left out.", "In the study in r²SCAN, the last hole at a charge of +2 and +1 is bound hardly more deeply, if at all, than one that traps itself in the perfect crystal, which gains 0.97 eV with its self-interaction avoided. So it may belong or pass to the host, and those charges may not be stable. HSE06 often makes so wide a gap too narrow, by a few tenths of an eV or, in the widest, by over 2 eV, so levels may lie further from one edge or both than is given, and one just inside the true gap may be missed."], "on_the_method": {"known_error": "Only two deep acceptors' levels were checked, which were 0.06 and 0.13 eV deeper than measured."}}, "run_times": {"this_property": ["Our DFT code, r²SCAN single point (52 atoms, 3×3×3 k-mesh): 24 s on 4 vCPUs (AMD EPYC).", "Our DFT code, HSE06 single point (52 atoms, 2×2×2 k-mesh): 1.7 min on 16 vCPUs (AMD EPYC).", "Our DFT code, r²SCAN single point with band energies (52 atoms, 3×3×3 k-mesh, bands at 4 k-points): 11 s on 16 vCPUs (AMD EPYC).", "Our DFT code, r²SCAN DFPT Γ-point phonons, permittivity and Born charges with their ground state (52 atoms, 3×3×3 k-mesh, further k-points of its own for the field's response): 2.6 min on 16 vCPUs (AMD EPYC).", "pydefect, finite-size charge corrections, 21 runs: 2 to 4 s each on 4 vCPUs (AMD EPYC), summing to 52 s.", "Its runs, timed or not, include those on the perfect crystal, and the semilocal search for the defect's structures."]}}